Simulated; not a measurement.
{"step": "Ni(CH2CHCH2)(Cp)* → Ni(CH2CCH2)(Cp)* + H*", "covered_by": "H*, 6 in the cell, or 5.2 a nm²", "abbreviations": {"Cp": "cyclopentadienyl, C5H5"}, "face": "NiSi₂(111)", "about": "Part of a network of reactions for the thermal atomic layer deposition of NiSi2 on itself. The slab was cut from the crystal at rev-vdW-DF2's lattice (a = 5.437 Å), and is 10.9 Å thick, with its lowest 50% of atoms held and Si outermost. In rev-vdW-DF2 it had the lowest surface energy of 18 endings of 9 low-index faces that aren't polar, each in its smallest cell, at chemical potentials midway between those of the film's equilibria with its two neighbouring solids. In rev-vdW-DF2's tests of this slab with Cl, CO and an adatom, a finer k-mesh than the energies' moved an energy of adsorption by up to 0.02 eV (2.5%), a wider cell (where the site was the same) by 0.009 eV (1.1%), and more held layers by 0.01 eV (1.2%), where the percentages are of those energies' mean size.", "method": "Plane-wave PAW DFT in our DFT code. rev-vdW-DF2 made the structures and vibrations, from starts that learned potentials proposed, and r²SCAN+rVV10, optB88-vdW and RPBE are single points on those structures. optB88-vdW is close kin to rev-vdW-DF2, so their agreement shows little. RPBE has no dispersion, so it binds large fragments too weakly, to the slab and to each other. A star marks what is adsorbed. Energies are electronic, with no zero-point energy unless they say so. PET-MAD ran with D3 dispersion. The slab is Ni36Si72, with its lowest 54 atoms held, in a cell of 1.15 nm² by 30 Å, with a dipole correction. Its k-mesh is 2×2 shifted for structures and 3×3 shifted for energies, which are extrapolated from a Gaussian smearing of 0.2 eV. Each energy had a search for lower electronic states. rev-vdW-DF2's also tested for a magnet, and the other methods have spin only where it found one. In a bond or a structure the slab's atoms are marked (s) and the layer's (l), and z is from the slab's highest atom under the layer alone. Atoms count as bonded within 1.22 times the sum of their covalent radii plus 0.1 Å, and hollows of different stacking aren't told apart. Wavenumbers are with the slab held still, so by the reduced mass the stretch of a bond to one of its atoms is too low, by up to about half where that atom is much the lighter. The layer is held still too, so the stretch of a heavy atom's bond to one of its light atoms can be several times too low. The layer's copies are spectators, and whatever the equation names is added to them. Every structure has that same count, which stay whole on the slab but are arranged anew, and its energy is taken against the layer alone, as its own search arranged it, which needn't be the lowest way. What is added can squeeze the spectators into the rest of a small cell, which can cost more than on a wide face at this coverage. Only a metal atom that is added, bare or in a complex, may bond to spectators, and not if one of its ligands is their like. Any other bond to one counts as another species, and so as another step. Whether such a layer would form, or last at a process's temperature, isn't tested here. Each reactant and product is at its lowest found, in a cell of its own with the whole layer. But Ni(CH2CHCH2)(Cp)* was sought by landing the free molecule, so a lower form may lie behind a barrier. A path may pass through such a form, and the values still count from the given one.", "the_layer_alone_in_rev-vdW-DF2": {"copies_by_their_bonds": {"H to 1 Si": 6}}, "search": "The learned potential PET-MAD began 18 scans and 40 guesses with the bonds half made, tried tops in 112 further arrangements of the spectators, and refined the lowest. DFT tried 2 of its lowest paths, and a lower one may exist. Moves between sites, of the spectators too, are taken to be faster than the step.", "known_errors": ["Against 15 barriers of small molecules on Ru, Rh, Ir and NiAl, derived from measurements (three are those of functionals that match molecular beams, one of them RPBE), the mean absolute error was 0.41 eV (46% of the mean size) in rev-vdW-DF2, 0.50 (55%) in r²SCAN+rVV10, 0.35 (39%) in optB88-vdW and 0.16 (18%) in RPBE. On average rev-vdW-DF2 put the 7 from the gas 0.56 eV (77%) too low, the 5 splittings on the surface 0.29 eV (31%) too low and the 3 recombinations 0.28 eV (22%) too high. In rev-vdW-DF2, 29 differences between them of over 0.2 eV (0.87 on average) were 58% off, and 86% had the right sign. So rev-vdW-DF2 missed our pass mark (0.2 eV and 25%, with differences under 50% off and 85% right in sign). RPBE met it. Trends between faces are barely tested. No measured case had a halogen, a precursor or a large ligand, or was on Mo or a silicide.", "In all 26 whole reactions that were checked against tabulated enthalpies (of metal halides, carbonyls and RuO₄), all four methods put the way from the gaseous precursor to the film too far uphill, by a mean 1.6 to 1.9 eV a molecule (47% to 57% of the mean size). Their spread doesn't show this error, and how it's shared among the steps is unknown.", "That check is of clean faces. Among spectators only two values were checked, water's binding among O on Ru and CO's barrier to burning among O on Rh (with 0.44 of a layer, against the measured 0.5), and the mean absolute error was 0.18 eV (20% of the mean size) in rev-vdW-DF2, 0.33 (37%) in r²SCAN+rVV10, 0.18 (21%) in optB88-vdW and 0.27 (30%) in RPBE. These are too few for a pass.", "A lower arrangement may exist. A fragment that is no step's reactant has seldom had such a start.", "Of 161 random states and tops on covered faces, a search twice as long from another seed found one lower by over 0.1 eV for 29 (18%), by 1.12 eV at most, and only a higher one for 25. It found one for 1 of the 2 that had none.", "In 14 random cases with no spin in the narrower cells, VASP's r²SCAN+rVV10 gave the saddles' heights over their two ends within 0.008 eV of this program's on average (1.0% of their mean size), and 0.04 eV at worst."], "outcome": "The top is a saddle that was converged on DFT's forces, with a negative curvature along its mode. DFT relaxations from its two sides gave the structures before and after it. Those could stop at 0.05 eV/Å, so either may be a shelf and no true minimum. The saddle's mode hardly changes the reacting C–H distance, so it's mainly another motion, such as a turn, a slide or an approach to the slab.", "top_above_the_reactants_eV": {"covered": {"rev-vdW-DF2": 1.33, "r²SCAN+rVV10": 1.5, "optB88-vdW": 1.33, "RPBE": 1.35, "range": "0.17 eV, 12% of their mean size (0.17 eV without RPBE)"}}, "top_above_the_free_molecule_eV": {"covered": {"rev-vdW-DF2": -0.22, "r²SCAN+rVV10": -0.26, "optB88-vdW": -0.33, "RPBE": 1.18, "range": "1.51 eV, 304% of their mean size (0.11 eV without RPBE)", "signs": "differ, but only by RPBE's"}}, "entrance": "PET-MAD pressed the molecule through the layer onto the slab and lifted it off in several ways, and DFT relaxed only the highest point of the lowest one or two, with the height of its centre held and springs that keep its bonds from stretching far, which can raise it. A point whose layer then moved by over 0.8 Å is passed over, so the easiest way in may be lower. It lay 3.4 Å from the slab, and at -0.36 eV against the free molecule in rev-vdW-DF2. So no clear barrier over the gas was seen, but the potential may hide one further in.", "rates": {"about": "By transition-state theory, at kT/h over the highest in free energy of the top and the two sides, with no tunnelling, diffusion or count of equivalent paths. Where two fragments meet, a constant is per site, and is to be multiplied by both coverages. The adsorbate's atoms vibrate harmonically on a rigid slab, with imaginary modes and those under 50 cm⁻¹ raised to that, which understates the entropy of what is loosely bound. They leave out the layer's own vibrations and the entropy of its arrangements. The products apart have no energy here, so no rise to them is counted.", "°C": [200, 300, 400], "forward": {"rev-vdW-DF2_zero_point_change_to_the_top_eV": -0.15, "rev-vdW-DF2_prefactor_over_the_top_at_300_°C_per_s": "5.9e+12", "log10_rate_constant_per_s": {"rev-vdW-DF2": [0.2, 2.4, 4.0], "r²SCAN+rVV10": [-1.6, 1.0, 2.8], "optB88-vdW": [0.2, 2.4, 4.0], "RPBE": [0.0, 2.3, 3.9], "range": [1.8, 1.4, 1.2], "range_without_RPBE": [1.8, 1.4, 1.2]}}, "from_the_gas": {"about": "Of an ideal gas that is trapped at every collision, and then either leaves or takes this step, on 15 sites a nm². It assumes a free way to where the path begins, which may be a ready hole in the layer, so the real chance may be orders of magnitude lower.", "collisions_per_site_and_s_at_10_Pa": [6300.0, 5700.0, 5300.0], "log10_chance_per_collision_if_the_way_in_is_free": {"rev-vdW-DF2": [-2.5, -3.0, -3.2], "r²SCAN+rVV10": [-2.0, -2.5, -2.9], "optB88-vdW": [-1.3, -1.9, -2.4], "RPBE": [-17.4, -15.2, -13.7], "range": [16.1, 13.3, 11.3], "range_without_RPBE": [1.2, 1.1, 0.8]}}}, "in_rev-vdW-DF2": {"apart": {"Ni(CH2CHCH2)(Cp)*": "Ni to 1 Si; C to 1 Si", "H*": "H to 1 Si"}, "along_the_path": {"before": {"eV_against_the_top_on_the_structures_mesh": -0.47, "parting_C5–H6_Å": 1.21, "bonded": "Ni to 1 Si; C to 1 Si (×2)"}, "top": {"eV_against_the_top_on_the_structures_mesh": 0.0, "parting_C5–H6_Å": 2.08, "bonded": "Ni to 1 Si; H to 1 Ni and 1 Si; C to 1 Si"}, "after": {"eV_against_the_top_on_the_structures_mesh": -0.16, "parting_C5–H6_Å": 2.26, "bonded": "Ni to 1 Si; H to 1 Ni and 1 Si; C to 1 Si"}}, "at_the_top": {"bonds_to_the_slab_Å": {"Ni1–Si(s)": [2.24], "H6–Ni(s)": [1.53], "H6–Si(s)": [1.72], "C7–Si(s)": [1.98]}, "own_bonds_Å": {"Ni1–C5": 1.89, "C2–C5": 1.39, "C5–C7": 1.49, "Ni1–C10": 2.12, "Ni1–C12": 2.15, "C10–C12": 1.42, "Ni1–C14": 2.12, "C12–C14": 1.43, "Ni1–C16": 2.16, "C14–C16": 1.43, "Ni1–C18": 2.12, "C10–C18": 1.45, "C16–C18": 1.41}, "bader_charge_e": -1.06, "bader_charges_e": {"Ni1": 0.33, "C2": -0.18, "C5": -0.16, "C7": -0.57, "C10": -0.1, "C12": -0.09, "C14": -0.12, "C16": -0.09, "C18": -0.1}, "work_function_eV": {"the_layer_alone": 4.86, "with_it": 4.36}, "wavenumbers_cm-1": "81i 36 68 76 94 101 146 159 246 271 281 309 345 390 477 519 554 567 582 699 749 759 771 799 810 816 822 835 871 883 909 975 1006 1017 1033 1037 1040 1110 1144 1241 1280 1326 1329 1391 1396 1425 1436 1712 2894 2965 2984 3075 3131 3133 3145 3146 3156", "to_the_nearest_spectators_Å": ["H15–H(l) 2.32", "H15–H(l) 2.34", "H13–H(l) 2.67"]}}, "notes": ["The clean face's top is no saddle."], "run_times": ["a search for a fragment's layers with the learned potential PET-MAD (135 atoms): 2,853 s on 16 vCPUs (AMD EPYC).", "anneals by molecular dynamics, and relaxations with a learned potential, and not DFT (114 atoms): 107 s on one shared H100.", "relaxations with a learned potential, and not DFT (114 atoms): 1 s on one shared H100.", "rev-vdW-DF2 relaxation of a slab in our DFT code, 5 runs (114 atoms): 42 to 95 s each on 16 vCPUs (AMD EPYC, Intel Xeon).", "rev-vdW-DF2 single point on a slab in our DFT code, with a search for lower electronic states, 4 runs (114 to 133 atoms): 54 to 1,005 s each on 16 vCPUs (AMD EPYC, Intel Xeon).", "a search for a fragment's poses with the learned potential PET-MAD (127 atoms): 819 s on 16 vCPUs (AMD EPYC).", "a search for a step's saddles with the learned potential PET-MAD, 2 runs (127 to 133 atoms): 3,170 to 3,386 s each on 16 vCPUs (AMD EPYC).", "a search for a fragment's poses among spectators with the learned potential PET-MAD (133 atoms): 1,194 s on 16 vCPUs (AMD EPYC).", "rev-vdW-DF2 search for a saddle and its ends in our DFT code, with the learned potential PET-MAD choosing the steps (133 atoms): 2,698 s on 16 vCPUs (Intel Xeon).", "r²SCAN+rVV10 single point on a slab in our DFT code, with a search for lower electronic states, 2 runs (114 to 133 atoms): 332 to 431 s each on 16 vCPUs (Intel Xeon).", "optB88-vdW single point on a slab in our DFT code, with a search for lower electronic states, 2 runs (114 to 133 atoms): 88 to 109 s each on 16 vCPUs (Intel Xeon).", "RPBE single point on a slab in our DFT code, with a search for lower electronic states, 2 runs (114 to 133 atoms): 94 to 103 s each on 16 vCPUs (Intel Xeon).", "rev-vdW-DF2 force constants of an adsorbate by finite differences in our DFT code, 4 runs (133 atoms): 669 to 1,485 s each on 16 vCPUs (Intel Xeon)."]}